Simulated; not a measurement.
{"formula": "HoB2C2", "space_group": "P4/mbm", "property": "electric field gradients and quadrupole couplings", "method": {"name": "r²SCAN", "program": "our DFT code", "known_error": "In our tests on 74 crystals, 83 quadrupole couplings of various elements lay typically 10% from the measured ones, and within 25% four times in five, though small ones can be far off."}, "notes": ["The gradients are for atoms at rest. Vzz is the tensor's principal value of largest size. A coupling is the size of eQVzz/h, for the isotope's tabulated quadrupole moment Q (Stone, IAEA, INDC(NDS)-0833, 2021).", "In our tests on five metals of lanthanides with 4f in the core, each relaxed in both codes, our DFT code's and VASP's gradients at atoms other than the lanthanide and Pt differed by up to a quarter, and small ones and their asymmetries by more.", "Any hyperfine field from the 4f moments of Ho is left out.", "The remaining notes are on the crystal's structure and ground state.", "Ho is calculated as trivalent, with its 4f electrons held in the core, so their moment and levels are left out. Its PAW file is pslibrary's, regenerated with an added f projector that was set by agreement with VASP."], "caution": "Some of these results are doubtful; see the notes after them.", "values": {"sites": {"Ho": {"Vzz_1e21_V_per_m2": null}, "B": {"Vzz_1e21_V_per_m2": 1.43, "asymmetry": 0.24, "Vzz_axis": "along c", "isotope": "11B", "quadrupole_coupling_size_MHz": 1.4, "highest_NQR_line_MHz": 0.709}, "C": {"Vzz_1e21_V_per_m2": 1.82, "asymmetry": 0.19}}}, "structure": {"cell": {"a": 5.324, "c": 3.531}, "sites": [["Ho", "2a", 0, 0, 0], ["B", "4h", 0.1362, 0.6362, 0.5], ["C", "4h", 0.3377, 0.8377, 0.5]], "relaxed_in": "r²SCAN", "starting_structure": "a measured one from the Crystallography Open Database"}, "ground_state": {"method": "r²SCAN", "program": "our DFT code", "energy_above_hull_meV_per_atom": 0, "magnetic_order_without_4f_moments": "none"}, "notes_on_the_results": {"notes": ["In 10²¹ V/m², Vzz comes out as +2.92 (asymmetry 0.00) at Ho. That isn't given as a value, since the 4f electrons are frozen as a round shell, which leaves out their own gradient.", "By Löwdin's projections, B's p orbital along the axis of Vzz holds 0.76 electrons, and the two across it 0.80 each on average. These counts move charge from anions to cations, so they compare only between sites with like neighbours, and to about 0.03 electron. In our tests an imbalance of under 0.2 electron followed the gradient poorly.", "At C, a coarser mesh of k-points may change the gradient by up to a quarter, or by 0.04 × 10²¹ V/m² where it is small."]}, "run_times": {"this_property": ["Our DFT code, r²SCAN single point with electric field gradients (10 atoms, 3,872 k-points): 6 s on 16 vCPUs (AMD EPYC).", "Our DFT code, r²SCAN single point with electric field gradients (10 atoms, 1,800 k-points): 11 s on 4 vCPUs (AMD EPYC).", "Our DFT code, r²SCAN single point (10 atoms, 882 k-points): 9 s on 4 vCPUs (AMD EPYC).", "Together these used 2.9 vCPU-minutes."]}}